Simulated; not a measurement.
{"formula": "Na3Pm2AcSe6", "space_group": "C2/m", "property": "relaxed structure and formation energy", "method": {"name": "r²SCAN+rVV10", "program": "our DFT code", "known_error": "On compounds with a large volume per atom in our tests, it missed measured formation enthalpies by 0.06 eV per atom and volumes by 1.7% on average."}, "notes": ["A learned potential took the relaxation's first steps, and DFT finished it. No distortion of lower symmetry was looked for, except any that an order of spins or orbitals brings, so the crystal may be unstable against one.", "The values with spin–orbit coupling rest on a further run, with no atom moved. All the others leave it out.", "The hull is built from a list of measured and predicted phases of these elements, in the same method. Most of those were relaxed by a learned potential and then loosely by DFT, which in a few left the potential's cell as it was.", "The density takes Pm's mass number as 145.", "A label such as Na1 counts that element's sites, in the structure's order.", "The formation energy is relative to bcc Na, double hcp Pm, fcc Ac and trigonal Se.", "Our list of phases has no other structure of this formula, so none was compared.", "Pm is calculated as trivalent, with its 4f electrons held in the core, so their moment and levels are left out. Its PAW file is pslibrary's, regenerated with an added f projector that was set by agreement with VASP.", "Holding 4f in the core leaves false steps in formation energy from one lanthanide to the next. The energy above the hull mostly cancels these steps. A frozen 4f shell overstates the lanthanides' contraction. In our r²SCAN tests against measured cells, insulators' volumes were typically 2% too large with Pr or Nd and 1 to 2% too small with Dy to Tm, against 0.5% too large with Y, La or Lu.", "Promethium and actinium have no stable isotopes, so this crystal is radioactive.", "The gap in r²SCAN+rVV10 is usually too narrow, but the 4f levels that are left out, above all Pr's and Tb's, can really lie inside a wide gap, and make the real one narrower still.", "With spin–orbit coupling a gap in r²SCAN+rVV10 is usually too narrow, so it needn't be nearer the real one than the gap without.", "Its values with spin–orbit coupling are our DFT code's without it, plus the changes that VASP finds in r²SCAN, since our DFT code can't add it with our PAW files that hold 4f electrons in the core."], "values": {"formation_energy_eV_per_atom": -1.972, "energy_above_hull_meV_per_atom": 7, "band_gap_eV": 2.28, "gap_is_direct": false, "least_direct_gap_eV": 2.57, "density_g_per_cm3": 5.3, "volume_Å3_per_atom": 27.66, "magnetic_order_without_4f_moments": "none", "formation_energy_with_spin_orbit_eV_per_atom": -1.964, "band_gap_with_spin_orbit_eV": 2.17, "least_direct_gap_with_spin_orbit_eV": 2.53, "dimensions_of_bonding": 3, "is_polar": false, "nearest_neighbours_Å": {"Pm–Se": 2.95, "Na–Se": 2.97, "Ac–Se": 3.07}, "neighbours": {"Na1": "6 Se (2 at 2.97 and 4 at 3.10 Å) [NaSe₆ octahedron]", "Na2": "6 Se (2 at 2.99, 2 at 3.09 and 2 at 3.10 Å) [NaSe₆ octahedron]", "Pm": "6 Se (4 at 2.95 and 2 at 2.96 Å) [PmSe₆ octahedron]", "Ac": "6 Se (4 at 3.07 and 2 at 3.08 Å) [AcSe₆ octahedron, angles 86 to 94°]", "Se1": "2 Pm at 2.96 Å, 3 Na (1 at 2.97 and 2 at 3.09 Å) and 1 Ac at 3.08 Å", "Se2": "2 Pm at 2.95 Å, 3 Na (1 at 2.99 and 2 at 3.10 Å) and 1 Ac at 3.07 Å"}, "lowest_mixture_of_other_formulas": [{"formula": "NaPmSe2", "space_group": "R-3m", "share_of_atoms": 0.667, "formation_energy_eV_per_atom": -1.969, "structure_is_by_analogy": true}, {"formula": "NaAcSe2", "space_group": "R-3m", "share_of_atoms": 0.333, "formation_energy_eV_per_atom": -2.0, "structure_is_by_analogy": true}], "energy_above_that_mixture_meV_per_atom": 7}, "structure": {"cell": {"a": 7.464, "b": 12.932, "c": 7.315, "beta": 109.93}, "sites": [["Na", "2a", 0, 0, 0], ["Na", "4g", 0, 0.334, 0], ["Pm", "4h", 0, 0.1669, 0.5], ["Ac", "2d", 0, 0.5, 0.5], ["Se", "4i", 0.2347, 0, 0.7432], ["Se", "8j", 0.2462, 0.1732, 0.2587]], "relaxed_in": "r²SCAN+rVV10", "before_relaxation": {"source": "a calculated one from the Alexandria database", "space_group": "C2/m", "cell": {"a": 7.527, "b": 13.041, "c": 7.449, "beta": 109.71}, "sites": [["Na", "2a", 0, 0, 0], ["Na", "4g", 0, 0.3333, 0], ["Pm", "4h", 0, 0.1669, 0.5], ["Ac", "2d", 0, 0.5, 0.5], ["Se", "4i", 0.2337, 0, 0.7387], ["Se", "8j", 0.2479, 0.173, 0.2632]]}}, "notes_on_the_results": {"notes": ["Through its 6 Se, each Na shares edges with 6 Na, 4 Pm and 2 Ac, and corners with 4 Pm and 2 Ac. Through its 6 Se, Pm shares edges with 6 Na, 3 Pm and 3 Ac, and corners with 6 Na. Through its 6 Se, Ac shares edges with 6 Na and 6 Pm, and corners with 6 Na.", "No moments survive from a start with parallel spins.", "The band gap is indirect, from a point near k = (0, 0.33, 0) to the zone-boundary point k = (0, 1, 0). The least direct gap lies at the zone-boundary point k = (0.5, 0.5, −0.5). Here k is in the reciprocal axes of the conventional cell.", "In VASP's r²SCAN, the gap with spin–orbit coupling is 2.21 eV, against 2.32 eV without it. Its band edges weren't searched for again with spin–orbit coupling, so its gap with that may be too wide."]}, "run_times": {"relaxation_and_ground_state": ["The learned potential PET-OMat, first guess at the structure, which DFT may not use (12 atoms): 9 s on 4 vCPUs (AMD EPYC).", "Our DFT code, r²SCAN+rVV10 single point (12 atoms, 3×3×3 k-mesh, spin-polarised): 1.8 min on 4 vCPUs (Intel Xeon).", "Our DFT code, r²SCAN+rVV10 single point (12 atoms, 5×5×5 k-mesh): 18 s on 16 vCPUs (Intel Xeon).", "Our DFT code, r²SCAN+rVV10 relaxation (12 atoms, 3×3×3 k-mesh, 6 steps): 28 s on 16 vCPUs (AMD EPYC).", "Our DFT code, r²SCAN+rVV10 single point with band energies (12 atoms, 30 k-points, bands at 78 k-points): 34 s on 16 vCPUs (Intel Xeon).", "Our DFT code, r²SCAN+rVV10 single point with band energies (12 atoms, 30 k-points, bands at 23 k-points): 64 s on 4 vCPUs (Intel Xeon)."]}}